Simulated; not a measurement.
{"formula": "SrNi", "space_group": "Cmcm", "property": "magnetic ground state among collinear orders", "method": {"name": "r²SCAN", "program": "dft", "known_error": "On metals of V to Ni other than oxides and halides in our tests, it told rightly whether a magnet has a net moment or is an antiferromagnet in 82 of 96, made strong magnets' net moments 14% too large on average, and gave moments to 13 of 22 that have no magnetic order. Its competing phases and elements may have used any of our builds. Put on one zero, their energies agreed within 0.13 meV per atom in nine of ten, but about one magnetic run in fifty ended in another state."}, "structure": {"cell": {"a": 4.499, "b": 10.966, "c": 4.184}, "sites": [["Sr", "4c", 0, 0.1412, 0.25], ["Ni", "4c", 0, 0.4605, 0.25]], "relaxed_in": "r²SCAN", "starting_structure": "a calculated one, made by putting other elements into a structure from the Materials Project or the Crystallography Open Database and relaxing it with the learned potential PET-OMat"}, "values": {"magnetic_order": "none", "kind_of_order_is_decided_in_this_method": true, "net_moment_μB_per_formula_unit": 0.0}, "ground_state": {"method": "r²SCAN", "program": "dft", "energy_above_hull_meV_per_atom": 80}, "notes_on_the_results": {"notes": ["Another structure of this formula, one from OQMD in space group P6_3/mmc, lies 77 meV per atom below the crystal.", "No lower state came from starting with parallel or opposed spins."]}}